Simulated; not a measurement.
{"formula": "YScC", "space_group": "P2_1/m", "property": "one free layer's structure and bands, and the energy to peel it off the crystal", "method": {"name": "r²SCAN+rVV10", "program": "dft", "known_error": "Layers with moments or a Hubbard U are all but untested against measurement, and in our tests of r²SCAN+rVV10 on others its exfoliation energies lay within the wide scatter of measurements for three crystals and 35% under the one measurement for a fourth, and of gapless layers only graphene has been compared, whose work function it put 0.3 eV too low."}, "notes": ["The layer's values leave out spin–orbit coupling.", "The free layer keeps the order of spins that it has within the crystal, and no other was tried.", "r²SCAN can give a metal moments that the real one lacks, so the layer's may be false, and so may the bands that it has with them.", "The layer was relaxed with about 14 Å of vacuum between its images, keeping its symmetry, and wasn't tested for distortions or unstable vibrations. Its cell is converged to about 0.3% by its stress, with any steps made between relaxations in fixed cells.", "The space group and the ground state are the bulk crystal's, as are the sizes of the errors in the later notes, though their warnings about the method hold for the layer too."], "caution": "Some of these results are doubtful; see the notes after them.", "structure": {"free_layer": {"layer_group_in_its_standard_setting": "p2_1/m11", "cell": {"a": 3.448, "b": 5.945, "gamma": 90.0}, "columns": ["element", "x", "y", "height_Å"], "atoms": [["Y", 0.75, 0.0823, -1.4], ["Y", 0.25, 0.9176, 1.4], ["Sc", 0.25, 0.5873, -1.155], ["Sc", 0.75, 0.4127, 1.155], ["C", 0.75, 0.741, -0.004], ["C", 0.25, 0.259, 0.004]], "relaxed_in": "r²SCAN+rVV10"}, "bulk_crystal": {"cell": {"a": 6.011, "b": 3.467, "c": 6.259, "beta": 110.09}, "sites": [["Y", "2e", 0.002, 0.25, 0.2703], ["Sc", "2e", 0.4917, 0.25, 0.7057], ["C", "2e", 0.7358, 0.25, 0.4949]], "relaxed_in": "r²SCAN+rVV10", "starting_structure": "a calculated one from the Alexandria database"}}, "values": {"exfoliation_energy_meV_per_Å2": 120.2, "exfoliation_energy_meV_per_atom": 418, "exfoliation_energy_from_a_better_stacking_meV_per_Å2": 124.8, "layer_band_gap_eV": 0.0, "layer_states_at_fermi_level_per_eV_per_atom": 0.63, "layer_work_function_eV": 4.03, "layer_magnetic_order": "ferromagnetic", "layer_net_moment_μB_per_formula_unit": 0.11, "layer_thickness_between_outermost_nuclei_Å": 2.8, "layer_strain_when_freed_percent": {"least": -1.1, "greatest": -0.6}, "layer_spacing_in_the_crystal_Å": 5.88, "shortest_contact_between_layers_Å": 3.79}, "ground_state": {"method": "r²SCAN+rVV10", "program": "dft", "energy_above_hull_meV_per_atom": 32, "magnetic_order": "ferromagnetic", "kind_of_order_is_decided_in_this_method": false}, "notes_on_the_results": {"notes": ["By an estimate from runs of rigid layers, the crystal would gain 4.5 meV/Å² by sliding its layers to another stacking.", "The shortest contact between the crystal's layers is Y–Y, which may be partly a chemical bond, unlike those in the van der Waals crystals of our tests.", "The remaining notes are on the crystal's structure and ground state.", "Another structure of this formula, one from Alexandria in space group C2/m, lies 19 meV per atom below the crystal.", "The magnetic order is undecided, since no order with opposed spins was tried. DFT often gives a metal weak moments that the real one lacks, so this one's may not be real."]}, "run_times": {"this_property": ["r²SCAN+rVV10 single point, 12 runs (6 atoms, spin-polarised): from 14 s (144 k-points, cell with vacuum) to 90 s (1,728 k-points) on 16 vCPUs (AMD EPYC), summing to 7.7 min.", "r²SCAN+rVV10 relaxation in a fixed cell, 4 runs (6 atoms, 144 k-points, spin-polarised, cell with vacuum): from 18 s (4 steps) to 23 s (5 steps) on 16 vCPUs (AMD EPYC), summing to 82 s.", "r²SCAN+rVV10 single point with band energies (6 atoms, 160 k-points, bands at 170 k-points, spin-polarised, cell with vacuum): 27 s on 16 vCPUs (AMD EPYC).", "Together these used 2.5 vCPU-hours."]}}